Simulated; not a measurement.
{"formula": "RbPbCuBr4", "space_group": "P2_1/m", "property": "electric field gradients and quadrupole couplings", "method": {"name": "r²SCAN+rVV10", "program": "dft", "known_error": "In our tests on 74 crystals, 83 quadrupole couplings of various elements lay typically 10% from the measured ones, and within 25% four times in five, though small ones can be far off."}, "notes": ["The gradients are for atoms at rest. Vzz is the tensor's principal value of largest size. A coupling is the size of eQVzz/h, for the isotope's tabulated quadrupole moment Q (Stone, IAEA, INDC(NDS)-0833, 2021). A site's number counts its element's sites in the structure's order.", "Spin–orbit coupling is left out, which can move the gradients at and beside Pb. In our tests it moved some heavy elements' by next to nothing, and Bi's in Bi₂Se₃ by over half.", "We haven't compared a gradient at Pb with measurement, so the known error doesn't cover it.", "The remaining notes are on the crystal's structure and ground state.", "r²SCAN binds monovalent Cu in halides too weakly against divalent Cu and the metal, by 0.3 to 0.5 eV for each Cu atom in our tests against measurement. So it makes the real CuCl, CuBr and CuI unstable, and halides with less Cu too stable.", "r²SCAN+rVV10 puts Cu's and Ag's filled d levels too high, so such a compound's gap is typically 1 to 2 eV too narrow, and can close.", "With spin–orbit coupling a gap in r²SCAN+rVV10 is usually too narrow, so it needn't be nearer the real one than the gap without."], "caution": "Some of these results are doubtful; see the notes after them.", "values": {"sites": {"Rb": {"Vzz_1e21_V_per_m2": -2.46, "asymmetry": 0.01, "isotope": "87Rb", "quadrupole_coupling_size_MHz": 7.94, "highest_NQR_line_MHz": 3.97}, "Pb": {"Vzz_1e21_V_per_m2": 14.4, "asymmetry": 0.83}, "Cu": {"Vzz_1e21_V_per_m2": 1.42, "asymmetry": 0.66, "Vzz_axis": "at 68° to its shortest bond (to Br)", "isotope": "63Cu", "quadrupole_coupling_size_MHz": 7.57, "highest_NQR_line_MHz": 4.05}, "Br1": {"Vzz_1e21_V_per_m2": 15.1, "asymmetry": 0.65, "isotope": "79Br", "quadrupole_coupling_size_MHz": 113, "highest_NQR_line_MHz": 60.2}, "Br2": {"Vzz_1e21_V_per_m2": 12.8, "asymmetry": 0.53, "isotope": "79Br", "quadrupole_coupling_size_MHz": 95.8, "highest_NQR_line_MHz": 50.1}, "Br3": {"Vzz_1e21_V_per_m2": 1.89, "asymmetry": 0.91, "isotope": "79Br", "quadrupole_coupling_size_MHz": 14.1, "highest_NQR_line_MHz": 7.96}}}, "structure": {"cell": {"a": 6.613, "b": 7.28, "c": 9.432, "beta": 111.01}, "sites": [["Rb", "2e", 0.2697, 0.25, 0.4463], ["Pb", "2e", 0.2664, 0.25, 0.9441], ["Cu", "2e", 0.7377, 0.25, 0.8209], ["Br", "2e", 0.889, 0.25, 0.6262], ["Br", "2e", 0.9314, 0.25, 0.0896], ["Br", "4f", 0.4768, 0.5086, 0.7773]], "relaxed_in": "r²SCAN+rVV10", "starting_structure": "a calculated one from the Alexandria database"}, "ground_state": {"method": "r²SCAN+rVV10", "program": "dft", "energy_above_hull_meV_per_atom": 25, "magnetic_order": "none"}, "notes_on_the_results": {"notes": ["By Löwdin's projections, Cu's d orbitals hold 9.88 electrons, and dxy + dx²−y² − (dxz + dyz)/2 − dz² is 0.00, with z along the axis of Vzz. These counts move charge from anions to cations, so they compare only between sites with like neighbours, and to about 0.03 electron. A positive imbalance makes Vzz more positive, but uneven p orbitals, which aren't counted, often outweigh it.", "Where the asymmetry is near 1, Vzz's sign and axis say little."]}, "run_times": {"this_property": ["r²SCAN+rVV10 single point with electric field gradients (14 atoms, 96 k-points): 10 s on 16 vCPUs (Intel Xeon).", "r²SCAN+rVV10 single point (14 atoms, 96 k-points): 24 s on 16 vCPUs (Intel Xeon).", "Together these used 9.1 vCPU-minutes."]}}